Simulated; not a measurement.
{"formula": "Ti5Mn4Ga", "space_group": "P4/mmm", "property": "orbital make-up of the electronic states", "method": {"name": "r²SCAN, with Löwdin's projections of the states", "program": "our DFT code", "known_error": "In our tests on 61 crystals, our DFT code and VASP agreed within 0.05 eV on a centre and 1 point on a share nine times in ten, but another choice of orbitals often changes a share by 10 to 60% of itself, and typically moves a centre by 0.1 eV, or by 0.3 for an early metal's d and 0.7 for a metal's p."}, "notes": ["Our DFT code projects the states on free atoms' orbitals, made orthogonal by Löwdin's method, and our own script averages over energy, so counts and shares are approximate.", "A shell's centre is the mean energy of the middle 80% of its filled states, over all its element's atoms, and its marks are the means around their 10% and 90% points. Its count includes its share of the bonds, so a formally empty shell has one too.", "Energies are from the Fermi level, and states are counted down to −12 eV, or −17 for Ti 3d, Ga 4s and Ga 4p. A shell may have gaps between its marks, so its centre is a mean and needn't be a level. Weight in a distant band can pull a mark far out, and the centre too.", "Densities of states are of both spins, and are converged to about 5%, except beside narrow peaks and in dips. Those at the Fermi level are averaged over about 0.1 eV, so beside a steep edge they take in its tail.", "The rest of the states lies in shells that aren't named, such as most elements' outer s, or in no orbital, as between the atoms. Most metals' empty p shells aren't projected on, so their neighbours' counts and shares take in part of that weight.", "The remaining notes are on the crystal's structure and ground state.", "r²SCAN can give a metal moments that are too large, or that the real one lacks, and can choose the wrong order."], "caution": "The crystal's structure or ground state is in some doubt; see the notes after the results.", "values": {"filled_shells": {"Ti 3d": {"electrons_per_atom": 2.9, "centre_eV": -1.76, "lower_mark_eV": -3.4, "upper_mark_eV": -0.4}, "Mn 3d": {"electrons_per_atom": 5.9, "centre_eV": -1.73, "lower_mark_eV": -3.0, "upper_mark_eV": -0.5}, "Ga 4s": {"electrons_per_atom": 1.2, "centre_eV": -6.99, "lower_mark_eV": -9.2, "upper_mark_eV": -3.5}, "Ga 4p": {"electrons_per_atom": 2.6, "centre_eV": -2.97, "lower_mark_eV": -6.7, "upper_mark_eV": -0.8}}, "states_at_the_fermi_level_per_eV_per_atom": 0.66, "mean_states_per_eV_per_atom_in_ranges_from_the_fermi_level": {"−1.5 to 0 eV": 1.29, "−0.3 to 0 eV": 0.91, "0 to 0.3 eV": 0.51, "0 to 1.5 eV": 0.76}, "shares_at_the_fermi_level_percent": {"Mn 3d": 43, "Ti 3d": 40, "Ga 4p": 3, "the rest": 14}, "states_at_the_fermi_level_per_eV_per_atom_of_its_element": {"Ti 3d": 0.53, "Mn 3d": 0.71, "Ga 4s": 0.008, "Ga 4p": 0.19}}, "structure": {"cell": {"a": 3.04, "c": 15.146}, "sites": [["Ti", "1a", 0, 0, 0], ["Ti", "2g", 0, 0, 0.2037], ["Ti", "2g", 0, 0, 0.3896], ["Mn", "2h", 0.5, 0.5, 0.0989], ["Mn", "2h", 0.5, 0.5, 0.3011], ["Ga", "1d", 0.5, 0.5, 0.5]], "relaxed_in": "r²SCAN", "starting_structure": "a calculated one from the Alexandria database"}, "ground_state": {"method": "r²SCAN", "program": "our DFT code", "energy_above_hull_meV_per_atom": 9, "magnetic_order": "ferrimagnetic", "kind_of_order_is_decided_in_this_method": false}, "notes_on_the_results": {"notes": ["Within 1.5 eV of the Fermi level the density of states, per eV and atom and averaged over about 0.1 eV, is highest (1.75) at −1.30 eV. Within 1.5 eV of the Fermi level it is lowest (0.44) at +0.45 eV.", "The remaining notes are on the crystal's structure and ground state.", "The magnetic order is undecided, since the lowest states are too close to rank with confidence."]}, "run_times": {"this_property": ["Our DFT code, r²SCAN single point with density of states (10 atoms, 432 k-points, 2,420-point k-mesh for the density of states, spin-polarised): 53 s on 16 vCPUs (AMD EPYC)."]}}